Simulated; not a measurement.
{"formula": "Cs2InBr5", "space_group": "I4mm", "property": "relaxed structure and formation energy", "method": {"name": "r²SCAN+rVV10", "program": "dft"}, "notes": ["A learned potential took the relaxation's first steps, and DFT finished it. No distortion of lower symmetry was looked for, except any that an order of spins or orbitals brings, so the crystal may be unstable against one.", "The hull is built from a list of measured and predicted phases of these elements, in the same method. Most of those were relaxed by a learned potential and then loosely by DFT, which in a few left the potential's cell as it was.", "A label such as Br1 counts that element's sites, in the structure's order.", "The formation energy is relative to bcc Cs, fcc In and solid Br₂.", "Our list of phases has no other structure of this formula, so none was compared.", "The gap of a halide in r²SCAN+rVV10 is typically 25 to 35% too narrow, by our tests."], "structure": {"cell": {"a": 7.921, "c": 10.197}, "sites": [["Cs", "4b", 0, 0.5, 0], ["In", "2a", 0, 0, 0.2049], ["Br", "2a", 0, 0, 0.9565], ["Br", "8c", 0.2312, 0.2312, 0.2553]], "relaxed_in": "r²SCAN+rVV10", "before_relaxation": {"source": "a calculated one from the Open Quantum Materials Database", "space_group": "I4mm", "cell": {"a": 8.165, "c": 10.41}, "sites": [["Cs", "4b", 0, 0.5, 0], ["In", "2a", 0, 0, 0.2055], ["Br", "2a", 0, 0, 0.9597], ["Br", "8c", 0.2264, 0.2264, 0.2585]]}}, "values": {"formation_energy_eV_per_atom": -1.563, "energy_above_hull_meV_per_atom": 42, "cohesive_energy_eV_per_atom": 3.01, "band_gap_eV": 2.98, "gap_is_direct": true, "least_direct_gap_eV": 2.98, "density_g_per_cm3": 4.05, "volume_Å3_per_atom": 39.99, "magnetic_order": "none", "dimensions_of_bonding": 3, "is_polar": true, "nearest_neighbours_Å": {"In–Br": 2.53, "Cs–Br": 3.76}, "neighbours": {"Cs": "10 Br (4 at 3.76, 4 at 3.83 and 2 at 3.99 Å)", "In": "5 Br (1 at 2.53 and 4 at 2.64 Å) [InBr₅ square pyramid]", "Br1": "1 In at 2.53 Å and 4 Cs at 3.99 Å", "Br2": "1 In at 2.64 Å and 4 Cs (2 at 3.76 and 2 at 3.83 Å)"}, "lowest_mixture_of_other_formulas": [{"formula": "Cs3In2Br9", "space_group": "P6_3/mmc", "share_of_atoms": 0.583, "formation_energy_eV_per_atom": -1.537, "structure_is_from": "Alexandria"}, {"formula": "Cs3InBr6", "space_group": "P4_2/m", "share_of_atoms": 0.417, "formation_energy_eV_per_atom": -1.702, "structure_is_by_analogy": true}], "energy_above_that_mixture_meV_per_atom": 42}, "notes_on_the_results": {"notes": ["The relaxed crystal is itself among the listed phases, one from OQMD.", "No moments survive from a start with parallel spins.", "The band gap is direct, at Γ."], "on_the_method": {"known_error": "On compounds with a large volume per atom in our tests, it missed measured formation enthalpies by 0.06 eV per atom and volumes by 1.7% on average. Its competing phases and elements may have used any of our builds. Put on one zero, their energies agreed within 0.13 meV per atom in nine of ten, but about one magnetic run in fifty ended in another state."}}, "run_times": {"relaxation_and_ground_state": ["The learned potential PET-MAD, first guess at the structure, which DFT may not use (8 atoms): 8 s on 4 vCPUs (Intel Xeon).", "r²SCAN+rVV10 single point (8 atoms, 3×3×3 k-mesh, spin-polarised): 11 s on 4 vCPUs (Intel Xeon).", "r²SCAN+rVV10 relaxation (8 atoms, 3×3×3 k-mesh, 6 steps): 19 s on 4 vCPUs (Intel Xeon).", "r²SCAN+rVV10 relaxation (8 atoms, 5×5×5 k-mesh, 2 steps): 5 s on 16 vCPUs (Intel Xeon).", "r²SCAN+rVV10 single point with band energies, 2 runs (8 atoms, 3×3×3 k-mesh): 12 s (bands at 13 k-points) and 19 s (bands at 37 k-points) on 4 vCPUs (Intel Xeon).", "Together these used 5.9 vCPU-minutes."]}}